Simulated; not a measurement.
{"formula": "BiSe2", "space_group": "C2/m", "property": "refractive index and optical absorption", "method": {"name": "r²SCAN with spin–orbit coupling, by independent particles, with the shift that would give HSE06's gap without the coupling, and without excitons, local fields or phonons", "program": "dft", "known_error": "In our tests it missed 15 measured gaps of compounds of Tl, Pb or Bi by 0.4 eV on average, mostly too low, and eight refractive indices were 4% too high."}, "notes": ["Each transition is smeared by 0.1 eV, which limits how well an onset is placed.", "Local fields, which are strong in a molecule or a molecular ion, would lower the index most along its bonds, and can halve the birefringence.", "The remaining notes are on the crystal's structure and ground state.", "A crystal with this formula and space group has been made, but this one began from another, predicted structure, and needn't have the same arrangement of atoms.", "The ground state's two gaps alone don't show whether spin–orbit coupling has inverted the bands.", "Without spin–orbit coupling, the gap in r²SCAN+rVV10 of a compound of Pb, Bi or Po can be far wider than the real one, as it is in PbTe and Bi₂Te₃.", "With spin–orbit coupling a gap in r²SCAN+rVV10 is usually too narrow, unless the bands are inverted, so it needn't be nearer the real one than the gap without."], "caution": "The crystal's structure or ground state is in some doubt; see the notes after the results.", "values": {"refractive_index_at_long_wavelengths": 4.19, "electronic_permittivity": 17.5, "refractive_index_at_589_nm": 3.91, "refractive_index_at_589_nm_by_polarisation": {"at 8° from c": 3.64, "along b": 3.48, "nearly perpendicular to the bc plane": 4.57}, "birefringence_at_long_wavelengths": 0.554, "birefringence_at_589_nm": 1.085, "abbe_number": null, "onset_of_direct_absorption_at_1_per_μm_eV": 0.8, "onset_above_band_gap_eV": 0.14, "onset_of_direct_absorption_at_10_per_μm_eV": 1.29, "direct_absorption_at_589_nm_per_μm": 44, "efficiency_of_an_ideal_solar_cell_0.5_μm_thick_by_direct_absorption_percent": 19.3}, "structure": {"cell": {"a": 9.819, "b": 4.335, "c": 8.095, "beta": 94.78}, "sites": [["Bi", "4i", 0.1917, 0, 0.2197], ["Se", "4i", 0.1305, 0, 0.8544], ["Se", "4i", 0.3869, 0, 0.5338]], "relaxed_in": "r²SCAN+rVV10", "starting_structure": "a calculated one from the Alexandria database"}, "ground_state": {"method": "r²SCAN+rVV10", "program": "dft", "energy_above_hull_meV_per_atom": 76, "magnetic_order": "none"}, "notes_on_the_results": {"notes": ["Every transition is moved up by 0.32 eV, which without the coupling would make the least direct gap 1.09 eV, as in HSE06. The coupling narrows r²SCAN's least direct gap by 0.30 eV, to 0.48 eV, which the shift makes 0.80 eV. It narrows r²SCAN's band gap by 0.16 eV, and the same change turns the 0.83 eV in HSE06 into 0.67 eV.", "Some polarisation reaches 1 per μm at 0.80 eV, and at 1.00 eV all of them do, a spread of 0.20 eV. The first polarisation lies along b and the last at 36° from a, 90° apart.", "Up to 8 eV, the mean ε₂, smoothed, has peaks of 17 at 1.7 eV and 15 at 3.0 eV.", "Light of 589 nm lies above the direct gap, so the index there is the real part of a complex one, which we haven't tested and which can change fast with the wavelength. The mean index doesn't rise from 656 nm to 486, where it is 4.22 and 3.37, so it has no Abbe number.", "Sunlight (AM1.5G) offers 61.1 mA/cm² above the band gap of 0.67 eV, of which a film 500 nm thick on a mirror, with no reflection at its front, absorbs 53.7 by direct transitions. With only the radiative loss of a perfect absorber with that gap, a film's efficiency would be 19.3%.", "Without the coupling, by the same functional and shift, absorption would reach 1 per μm at 1.11 eV, which is 0.28 eV above its band gap of 0.83 eV; the spread between polarisations would be 0.30 eV; at 589 nm the absorption would be 26 per μm and the index 4.32; a film's efficiency would be 21.3%.", "The remaining notes are on the crystal's structure and ground state.", "Another structure of this formula, one from the Materials Project in space group C2/m too but with its atoms arranged differently, lies 61 meV per atom below the crystal."]}, "run_times": {"this_property": ["r²SCAN single point, 2 runs (6 atoms): 7 s (72 k-points) and 13 s (240 k-points) on 4 vCPUs (AMD EPYC).", "r²SCAN single point with band energies (6 atoms, 144 k-points, bands at 219 k-points): 11 s on 16 vCPUs (AMD EPYC).", "r²SCAN single point with band energies, 4 runs (6 atoms, 144 k-points): from 9 s (bands at 11 k-points) to 20 s (bands at 57 k-points) on 4 vCPUs (AMD EPYC), summing to 55 s.", "HSE06 single point with band energies, 2 runs (6 atoms, 98 k-points): 22 s (bands at 1 k-point) and 31 s (bands at 9 k-points) on 16 vCPUs (AMD EPYC).", "r²SCAN+SOC single point with band energies (6 atoms, 96 k-points, with a search for the band edges over many further k-points): 8 s on 16 vCPUs (AMD EPYC).", "r²SCAN+SOC ground state and band symmetries (6 atoms, 144 k-points): 36 s on 16 vCPUs (AMD EPYC).", "r²SCAN+SOC single point with independent-particle optics (6 atoms, 360 k-points, 2,880-point k-mesh for the optics, 62 empty bands): 29 min on 16 vCPUs (AMD EPYC).", "r²SCAN single point with independent-particle optics (6 atoms, 360 k-points, 2,880-point k-mesh for the optics, 31 empty bands): 1.9 min on 16 vCPUs (AMD EPYC).", "r²SCAN single point with independent-particle optics (6 atoms, 200 k-points, 31 empty bands): 7.5 min on 4 vCPUs (AMD EPYC).", "Together these used 9.3 vCPU-hours."]}}